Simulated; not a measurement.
{"formula": "Na2FeAlO4", "space_group": "P2/m", "property": "refractive index and optical absorption", "method": {"name": "r²SCAN+U by independent particles, moved to HSE06's gap, without excitons, local fields, phonons or spin–orbit coupling", "program": "dft", "known_error": "We have no test on magnets, and in our tests on 54 other crystals with direct gaps over 1.2 eV, it missed the refractive index measured below the gap by 3% on average."}, "notes": ["In a magnet one shift for all transitions is crude, and those within an ion's own shell, which colour many such crystals, are missing.", "The onsets share the error of HSE06's gap. In our tests on 44 magnetic insulators of 3d metals, HSE06 missed the measured gap, mostly an edge of absorption, by 0.7 eV on average, and was usually too wide.", "The remaining notes are on the crystal's structure and ground state.", "In our tests on oxides, the gap in r²SCAN with a U missed measured ones by 0.5 eV on average, and was about as often too wide as too narrow.", "r²SCAN+U can choose the wrong magnetic order, or give one to a crystal that really has none."], "values": {"refractive_index_at_long_wavelengths": 1.84, "electronic_permittivity": 3.38, "refractive_index_at_589_nm": 1.88, "refractive_index_at_589_nm_by_polarisation": {"perpendicular to the ab plane": 1.78, "along b": 1.92, "along a": 1.94}, "birefringence_at_long_wavelengths": 0.136, "birefringence_at_589_nm": 0.159, "abbe_number": 24, "onset_of_direct_absorption_at_1_per_μm_eV": 3.78, "onset_above_band_gap_eV": 0.7, "onset_of_direct_absorption_at_10_per_μm_eV": 4.09, "direct_absorption_at_589_nm_per_μm": 0, "efficiency_of_an_ideal_solar_cell_0.5_μm_thick_by_direct_absorption_percent": 0.6}, "structure": {"cell": {"a": 5.129, "b": 2.944, "c": 5.575, "beta": 107.74}, "sites": [["Na", "1a", 0, 0, 0], ["Na", "1e", 0.5, 0.5, 0], ["Al", "1f", 0, 0.5, 0.5], ["Fe", "1g", 0.5, 0, 0.5], ["O", "2m", 0.2191, 0, 0.6934], ["O", "2n", 0.2532, 0.5, 0.3023]], "relaxed_in": "r²SCAN+U (U = 2.5 eV on Fe)", "starting_structure": "a guess, made by putting other elements into a known structure and scaling its cell"}, "ground_state": {"method": "r²SCAN+U", "program": "dft", "energy_above_hull_meV_per_atom": 29, "magnetic_order": "antiferromagnetic"}, "notes_on_the_results": {"notes": ["Every transition is moved up by 0.98 eV, which makes the least direct gap 3.09 eV, as in HSE06. That is also its band gap, to within 0.02 eV.", "The transition across r²SCAN+U's least direct gap is forbidden or nearly so: its Kane energy 2|p|²/m is under 0.01 eV. The first transition at that point whose mean Kane energy is 1 eV or more lies 2.86 eV higher.", "Direct absorption that is under 1 per μm, but can still matter in a thick piece, begins at the least direct gap of 3.09 eV.", "Some polarisation reaches 1 per μm at 3.74 eV, and at 4.14 eV all of them do, a spread of 0.40 eV. The first polarisation lies perpendicular to the bc plane and the last nearly perpendicular to the ab plane, 67° apart.", "Up to 10 eV, the mean ε₂, smoothed by 0.1 eV, has peaks of 0.99 at 4.2 eV, 2.8 at 5.0 eV, 3.9 at 6.0 eV and 2.6 at 6.9 eV.", "Sunlight (AM1.5G) offers 1.5 mA/cm² above the band gap of 3.08 eV, of which a film 500 nm thick on a mirror, with no reflection at its front, absorbs 0.2. With only the radiative loss of a perfect absorber with that gap, a film's efficiency would be 0.6%."]}, "run_times": {"this_property": ["HSE06 single point with band energies (16 atoms, 48 k-points, bands at 4 k-points, spin-polarised): 48 s on 16 vCPUs (Intel Xeon).", "r²SCAN+U single point with independent-particle optics (16 atoms, 240 k-points, 120-point k-mesh for the optics, 111 bands, k·p interpolation between the k-points, spin-polarised): 50 s on 16 vCPUs (Intel Xeon).", "r²SCAN+U single point with independent-particle optics (16 atoms, 240 k-points, 1 k-point for the optics, 32 empty bands, spin-polarised): 40 s on 16 vCPUs (Intel Xeon).", "Together these used 37 vCPU-minutes."]}}